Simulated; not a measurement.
{"formula": "In6Ga8Sn", "space_group": "R-3", "property": "relaxed structure and formation energy", "method": {"name": "r²SCAN", "program": "dft", "known_error": "On alloys and other crystals with few anions or none in our tests, it missed measured formation enthalpies by 0.05 eV per atom and volumes by 1.5% on average. Its competing phases and elements may have used any of our builds. Put on one zero, their energies agreed within 0.13 meV per atom in nine of ten, but about one magnetic run in fifty ended in another state."}, "notes": ["A learned potential took the relaxation's first steps, and DFT finished it. No distortion of lower symmetry was looked for, except any that an order of spins or orbitals brings, so the crystal may be unstable against one.", "The values with spin–orbit coupling rest on a further run, with no atom moved. All the others leave it out.", "The hull is built from a list of measured and predicted phases of these elements, in the same method. Most of those were relaxed by a learned potential and then loosely by DFT, which in a few left the potential's cell as it was.", "The states at the Fermi level are averaged over about 0.1 eV.", "A label such as Ga1 counts that element's sites, in the structure's order.", "The formation energy is relative to tetragonal In, α-Ga and grey Sn.", "Our list of phases has no other structure of this formula, so none was compared.", "r²SCAN puts grey tin, the reference for Sn, about 0.1 eV per atom too far below white tin, the metal (against the real difference in Mehl et al., arXiv:2010.07168). So a metal's formation energy can be about 0.1 eV too high for each Sn atom, as our fit to measured intermetallics also finds, with a wide scatter. That changes its energy above the hull only where elemental Sn is a competing phase."], "structure": {"cell": {"a": 7.146, "c": 24.042}, "sites": [["In", "18f", -0.0076, 0.3462, 0.9278], ["Ga", "6c", 0, 0, 0.3303], ["Ga", "18f", 0.0005, 0.327, 0.1437], ["Sn", "3a", 0, 0, 0]], "relaxed_in": "r²SCAN", "before_relaxation": {"source": "a calculated one from the Alexandria database", "space_group": "R-3", "cell": {"a": 7.239, "c": 24.329}, "sites": [["In", "18f", 0.0026, 0.3523, 0.9289], ["Ga", "6c", 0, 0, 0.334], ["Ga", "18f", 0.0048, 0.3245, 0.1416], ["Sn", "3a", 0, 0, 0]]}}, "values": {"formation_energy_eV_per_atom": 0.08, "energy_above_hull_meV_per_atom": 80, "cohesive_energy_eV_per_atom": 2.61, "band_gap_eV": 0.0, "states_at_fermi_level_per_eV_per_atom": 0.4, "unenhanced_sommerfeld_coefficient_mJ_per_K2_per_mol_of_atoms": 0.95, "density_g_per_cm3": 6.4, "volume_Å3_per_atom": 23.63, "magnetic_order": "none", "formation_energy_with_spin_orbit_eV_per_atom": 0.079, "band_gap_with_spin_orbit_eV": 0.0, "states_at_fermi_level_with_spin_orbit_per_eV_per_atom": 0.4, "dimensions_of_bonding": 3, "is_polar": false, "nearest_neighbours_Å": {"Ga–Ga": 2.59, "In–Ga": 2.83, "In–Sn": 3.04}, "neighbours": {"In": "6 Ga at 2.83 to 3.00 Å and 1 Sn at 3.04 Å", "Ga1": "6 In (3 at 2.89 and 3 at 2.91 Å) [octahedron, angles 86 to 95°]", "Ga2": "3 Ga (1 at 2.59 and 2 at 2.65 Å) and 4 In at 2.83 to 3.00 Å", "Sn": "6 In at 3.04 Å [octahedron]"}, "shortest_distances_of_other_pairs_Å": {"In–In": 3.96}, "lowest_mixture_of_other_formulas": [{"formula": "Ga", "share_of_atoms": 0.533}, {"formula": "In", "share_of_atoms": 0.4}, {"formula": "Sn", "share_of_atoms": 0.067}], "energy_above_that_mixture_meV_per_atom": 80}, "notes_on_the_results": {"notes": ["No moments survive from a start with parallel spins."]}, "run_times": {"relaxation_and_ground_state": ["The learned potential PET-MAD, first guess at the structure, which DFT may not use (15 atoms): 12 s on 4 vCPUs (AMD EPYC).", "r²SCAN single point, 2 runs (15 atoms): 8 s (25 k-points, spin-polarised) and 18 s (100 k-points, light settings) on 4 vCPUs (AMD EPYC).", "r²SCAN single point, 2 runs (15 atoms): 12 s (100 k-points, spin-polarised, light settings) and 14 s (245 k-points) on 16 vCPUs (Intel Xeon).", "r²SCAN relaxation, 2 runs (15 atoms): 14 s (128 k-points, 5 steps) and 16 s (245 k-points, 7 steps) on 16 vCPUs.", "r²SCAN single point with band energies (15 atoms, 196 k-points, bands at 112 k-points): 11 s on 16 vCPUs (AMD EPYC).", "r²SCAN single point with density of states (15 atoms, 4×4×4 k-mesh, 8×8×8 k-mesh for the density of states): 9 s on 16 vCPUs (AMD EPYC).", "r²SCAN+SOC single point with density of states (15 atoms, 4×4×4 k-mesh, 8×8×8 k-mesh for the density of states): 57 s on 16 vCPUs (Intel Xeon).", "Together these used 38 vCPU-minutes."]}}